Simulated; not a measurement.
{"formula": "C18H16BrN", "space_group": "P-1", "property": "refractive index and optical absorption", "method": {"name": "r²SCAN+rVV10 by independent particles, moved to HSE06's gap, without excitons, local fields, phonons or spin–orbit coupling", "program": "dft", "known_error": "In our tests on three crystals of molecules or rare-gas atoms the refractive index was 6 to 9% too high, partly because their relaxed cells are denser than the measured ones."}, "notes": ["Local fields, which are strong in a molecule or a molecular ion, would lower the index most along its bonds, and can halve the birefringence.", "The onsets rest on HSE06's gap, which is too narrow in such crystals, and leave out excitons, which lower a real edge and so take back much of that error, or reverse it. In our two tests, that gap lay 0.3 and 0.4 eV above the measured edge of absorption.", "Coordinates of k are in the reciprocal axes of the conventional cell.", "The remaining notes are on the crystal's structure and ground state.", "In a crystal of molecules, the gap in r²SCAN+rVV10 was typically 35 to 45% narrower than by G₀W₀ in our tests."], "structure": {"cell": {"a": 9.139, "b": 9.524, "c": 9.695, "alpha": 101.68, "beta": 108.52, "gamma": 114.61}, "sites": [["C", "2i", 0.0068, 0.11, 0.2894], ["C", "2i", 0.0128, 0.7253, 0.1851], ["C", "2i", 0.0409, 0.3096, 0.969], ["C", "2i", 0.0539, 0.9972, 0.334], ["C", "2i", 0.0746, 0.1908, 0.7513], ["C", "2i", 0.1304, 0.2829, 0.3733], ["C", "2i", 0.1731, 0.2568, 0.033], ["C", "2i", 0.2233, 0.0599, 0.4563], ["C", "2i", 0.236, 0.2373, 0.9046], ["C", "2i", 0.2443, 0.6338, 0.7413], ["C", "2i", 0.2762, 0.7151, 0.6404], ["C", "2i", 0.2992, 0.3445, 0.4943], ["C", "2i", 0.3034, 0.1149, 0.8945], ["C", "2i", 0.3444, 0.2309, 0.5334], ["C", "2i", 0.3793, 0.6936, 0.8928], ["C", "2i", 0.4195, 0.0854, 0.1562], ["C", "2i", 0.4445, 0.8556, 0.6926], ["C", "2i", 0.4507, 0.1659, 0.0546], ["H", "2i", 0.0101, 0.6377, 0.9615], ["H", "2i", 0.1147, 0.7076, 0.2601], ["H", "2i", 0.0945, 0.3705, 0.3399], ["H", "2i", 0.1045, 0.1371, 0.0444], ["H", "2i", 0.1191, 0.24, 0.6699], ["H", "2i", 0.1144, 0.5229, 0.7023], ["H", "2i", 0.1912, 0.8593, 0.8391], ["H", "2i", 0.1706, 0.6692, 0.5223], ["H", "2i", 0.26, 0.9732, 0.4904], ["H", "2i", 0.2843, 0.3452, 0.1492], ["H", "2i", 0.2879, -0.0226, 0.1184], ["H", "2i", 0.3476, 0.3601, 0.9298], ["H", "2i", 0.3621, 0.1252, 0.8114], ["H", "2i", 0.3526, 0.6299, 0.9708], ["H", "2i", 0.3924, 0.4784, 0.5565], ["H", "2i", 0.4726, 0.9194, 0.6152], ["N", "2i", 0.1537, 0.9455, 0.8392], ["Br", "2i", 0.4211, 0.6895, 0.3062]], "relaxed_in": "r²SCAN+rVV10", "starting_structure": "a measured one from the Crystallography Open Database"}, "values": {"refractive_index_at_long_wavelengths": 1.82, "electronic_permittivity": 3.3, "refractive_index_at_589_nm": 1.87, "refractive_index_at_589_nm_by_polarisation": {"at 34° from a": 1.68, "at 29° from b": 1.85, "at 57° from a": 2.05}, "birefringence_at_long_wavelengths": 0.328, "birefringence_at_589_nm": 0.373, "abbe_number": 23, "onset_of_direct_absorption_at_1_per_μm_eV": 4.05, "onset_above_band_gap_eV": 0.11, "onset_of_direct_absorption_at_10_per_μm_eV": 4.2, "direct_absorption_at_589_nm_per_μm": 0, "efficiency_of_an_ideal_solar_cell_0.5_μm_thick_by_direct_absorption_percent": 0.0}, "ground_state": {"method": "r²SCAN+rVV10", "program": "dft", "energy_above_hull_meV_per_atom": 207, "magnetic_order": "none"}, "notes_on_the_results": {"notes": ["Every transition is moved up by 0.80 eV, which makes the least direct gap 3.98 eV, as in HSE06. The band gap in HSE06 is 3.93 eV, and without phonons nothing is absorbed between the two.", "The transition across r²SCAN+rVV10's least direct gap, at the zone-boundary point k = (0.5, 0, 0), is forbidden or nearly so: its Kane energy 2|p|²/m is under 0.01 eV. The first transition at that point whose mean Kane energy is 1 eV or more lies 1.01 eV higher.", "Some polarisation reaches 1 per μm at 4.01 eV, and at 4.22 eV all of them do, a spread of 0.20 eV. The first polarisation lies at 46° from b and the last at 25° from a, 83° apart.", "Up to 11 eV, the mean ε₂, smoothed by 0.1 eV, has peaks of 1.2 at 4.6 eV, 1.7 at 5.0 eV and 6.0 at 5.9 eV.", "The remaining notes are on the crystal's structure and ground state.", "Its volume ends 7% smaller than in the measured structure from which it began. The calculation leaves out thermal and zero-point expansion."]}, "run_times": {"this_property": ["HSE06 single point with band energies (72 atoms, 8 k-points, bands at 4 k-points): 26 s on 32 vCPUs (Intel Xeon).", "r²SCAN+rVV10 single point with independent-particle optics (72 atoms, 3×3×3 k-mesh, 267 bands, k·p interpolation between the k-points): 92 s on 16 vCPUs (Intel Xeon).", "r²SCAN+rVV10 single point with independent-particle optics (72 atoms, 3×3×3 k-mesh, 1 k-point for the optics, 99 empty bands): 41 s on 16 vCPUs (Intel Xeon).", "Together these used 49 vCPU-minutes."]}}